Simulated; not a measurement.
{"formula": "LaMo2SbO9", "space_group": "C2/c", "property": "spin–orbit splittings at the band edges", "method": {"name": "r²SCAN with spin–orbit coupling", "program": "dft", "known_error": "In our tests on 11 semiconductors with no atom heavier than tellurium, r²SCAN's split-off energies were typically 5% under the measured ones (in Carrier and Wei, arXiv:cond-mat/0403409), while its gaps are usually too narrow, and its spin splittings have had only one test against measurement (Sakano et al., arXiv:1205.3005)."}, "notes": ["The bands, and so the gap, were made self-consistent with spin–orbit coupling, with no atom moved.", "The crystal has an inversion, which with time reversal keeps every level twofold, so no band's spins are split.", "Coordinates of k are in the reciprocal axes of the conventional cell.", "The remaining notes are on the crystal's structure and ground state.", "In a wide-gap oxide of Ti, V, Nb, Ta, Mo or W, the gap in r²SCAN is typically 0 to 15% below the measured edge of absorption, by our tests."], "values": {"r²SCAN_gap_without_the_coupling_eV": 3.53, "r²SCAN_gap_with_the_coupling_eV": 3.52, "valence_top_at": "Γ", "conduction_bottom_at": "near k = (0.46, 0, 0.15)", "valence_spin_splitting_meV": 0, "valence_spin_splitting_coefficient_α_eV_Å": 0, "conduction_spin_splitting_meV": 0, "conduction_spin_splitting_coefficient_α_eV_Å": 0}, "structure": {"cell": {"a": 13.22, "b": 14.628, "c": 11.025, "beta": 123.44}, "sites": [["La", "4e", 0, 0.1233, 0.25], ["La", "4e", 0, 0.676, 0.25], ["Mo", "8f", 0.1553, 0.1054, 0.0285], ["Mo", "8f", 0.2487, 0.1861, 0.6981], ["Sb", "8f", 0.1337, 0.4872, 0.5378], ["O", "8f", 0.0179, 0.4439, 0.5985], ["O", "8f", 0.0776, 0.0192, 0.9018], ["O", "8f", 0.0879, 0.2105, 0.9456], ["O", "8f", 0.1256, 0.2623, 0.2847], ["O", "8f", 0.1444, 0.0862, 0.1792], ["O", "8f", 0.1431, 0.1588, 0.5165], ["O", "8f", 0.1824, 0.2634, 0.7563], ["O", "8f", 0.1915, 0.4083, 0.9286], ["O", "8f", 0.202, 0.4189, 0.1944]], "relaxed_in": "r²SCAN", "starting_structure": "a calculated one from the Materials Project"}, "ground_state": {"method": "r²SCAN", "program": "dft", "energy_above_hull_meV_per_atom": 0, "magnetic_order": "none"}, "notes_on_the_results": {"notes": ["Without the coupling, neither edge is a threefold level that lies clear of the other bands, so no split-off energy is given."]}, "run_times": {"this_property": ["r²SCAN+SOC single point with band energies (52 atoms, 12 k-points, with a search for the band edges over many further k-points): 83 s on 16 vCPUs (AMD EPYC)."]}}